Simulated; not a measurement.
{"formula": "Ti4Co3Pd", "space_group": "R-3m", "property": "magnetic moments under pressure", "method": {"name": "r²SCAN, from cells of slightly less and more volume with the shape and atoms relaxed, at 0 K", "program": "dft", "known_error": "In our tests of r²SCAN on three strongly magnetic metals, the net moment's fall with pressure was within 12% of the measured one in two of them, but three times too small in YFe₂, and in 29 crystals whose d ln m/d ln V was 1 or more, another meta-GGA found no magnetic order in half, and typically differed by a factor of two in the rest."}, "notes": ["The remaining notes are on the crystal's structure and ground state.", "r²SCAN puts the magnetic metals Cr, Fe and Co too low in energy beside many of their compounds, so one that has been made can seem unstable, most of all where that element is among its competing phases.", "r²SCAN can give a metal moments that are too large, or that the real one lacks, and can choose the wrong order."], "caution": "The crystal's structure or ground state is in some doubt; see the notes after the results.", "structure": {"cell": {"a": 4.303, "c": 21.032}, "sites": [["Ti", "6c", 0, 0, 0.1206], ["Ti", "6c", 0, 0, 0.3716], ["Co", "3a", 0, 0, 0], ["Co", "6c", 0, 0, 0.25], ["Pd", "3b", 0, 0, 0.5]], "relaxed_in": "r²SCAN", "starting_structure": "a calculated one from the Alexandria database"}, "values": {"log_moment_slope_with_log_volume": 2.27, "hydrostatic_bulk_modulus_GPa": 156}, "ground_state": {"method": "r²SCAN", "program": "dft", "energy_above_hull_meV_per_atom": 60, "magnetic_order": "ferromagnetic", "kind_of_order_is_decided_in_this_method": false}, "notes_on_the_results": {"notes": ["With 2% less and more volume (steps of 0.02 in ln V), and the shape and atoms relaxed, in the same magnetic order, the pressure changes by +3.24 and −2.99 GPa, which is a bulk modulus of 156 GPa. Each 1% of volume changes a by 0.33% and c by 0.34%.", "The integral of the spin density's size, which is 0.88 μB per atom, changes by −4.71% when squeezed and by +4.39% when stretched, so d ln m/d ln V is 2.27. The net moment changes by +0.096 and −0.081 μB per formula unit.", "The remaining notes are on the crystal's structure and ground state.", "The magnetic order is undecided, since the lowest states are too close to rank with confidence."]}, "run_times": {"this_property": ["r²SCAN relaxation in a fixed cell, 5 runs (8 atoms, 864 k-points, spin-polarised): from 8 s (1 step) to 35 s (3 steps) on 16 vCPUs, summing to 95 s."]}}